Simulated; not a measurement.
{"formula": "Sc2BiTe", "space_group": "R3m", "property": "electric field gradients and quadrupole couplings", "method": {"name": "r²SCAN+rVV10", "program": "dft", "known_error": "In our tests on 74 crystals, none a known magnet or with a U, 83 quadrupole couplings lay typically 10% from the measured ones, but small ones can be far off, and in four salts with nearly degenerate d orbitals Fe's Mössbauer splittings were mostly 1.6 to 3 times too large."}, "notes": ["The gradients are for atoms at rest. Vzz is the tensor's principal value of largest size. A coupling is the size of eQVzz/h, for the isotope's tabulated quadrupole moment Q (Stone, IAEA, INDC(NDS)-0833, 2021, and for Bi arXiv:2503.19488). A site's number counts its element's sites in the structure's order. The gradients are calculated with harder PAW data than usual, which can change the gradients at elements other than Bi by about a tenth.", "Spin–orbit coupling is left out, which can move the gradients at and beside Bi and Te. In our tests it moved some heavy elements' by next to nothing, and Bi's in Bi₂Se₃ by over half.", "The gradients are those of the magnetic state, whose order, uneven filling of the orbitals or slight distortion can give a site a gradient or an asymmetry that the structure's symmetry forbids. Where it makes a site's atoms differ, the largest is given. An NQR line leaves out the hyperfine field of that order, which would split it."], "caution": "Some of these results are doubtful; see the notes after them.", "values": {"sites": {"Sc1": {"Vzz_1e21_V_per_m2": -1.21, "asymmetry": 0.0, "isotope": "45Sc", "quadrupole_coupling_size_MHz": 6.41, "highest_NQR_line_MHz": 1.37}, "Sc2": {"Vzz_1e21_V_per_m2": -0.35, "asymmetry": 0.0, "isotope": "45Sc", "quadrupole_coupling_size_MHz": 1.88, "highest_NQR_line_MHz": 0.403}, "Bi": {"Vzz_1e21_V_per_m2": 5.78, "asymmetry": 0.0, "Vzz_axis": "along c", "isotope": "209Bi", "quadrupole_coupling_size_MHz": 59.0, "highest_NQR_line_MHz": 9.83}, "Te": {"Vzz_1e21_V_per_m2": 0.76, "asymmetry": 0.0}}}, "structure": {"cell": {"a": 4.105, "c": 21.662}, "sites": [["Sc", "3a", 0, 0, 0], ["Sc", "3a", 0, 0, 0.1715], ["Bi", "3a", 0, 0, 0.5831], ["Te", "3a", 0, 0, 0.754]], "relaxed_in": "r²SCAN+rVV10", "starting_structure": "a calculated one from the Alexandria database"}, "ground_state": {"method": "r²SCAN+rVV10", "program": "dft", "energy_above_hull_meV_per_atom": 99, "magnetic_order": "ferromagnetic", "kind_of_order_is_decided_in_this_method": false}, "notes_on_the_results": {"notes": ["By Löwdin's projections, Bi's p orbital along the axis of Vzz holds 1.34 electrons, and the two across it 1.35 each on average. These counts move charge from anions to cations, so they compare only between sites with like neighbours, and to about 0.03 electron. In our tests an imbalance of under 0.2 electron followed the gradient poorly.", "At Sc1, Sc2 and Te, a coarser mesh of k-points may change the gradient by up to a quarter, or by 0.04 × 10²¹ V/m² where it is small.", "The remaining notes are on the crystal's structure and ground state.", "The crystal lies 99 meV per atom above another structure of this formula, one from OQMD in space group Pbcm.", "The magnetic order is undecided, since the lowest states are too close to rank with confidence. DFT often gives a metal weak moments that the real one lacks, so this one's may not be real."]}, "run_times": {"this_property": ["r²SCAN+rVV10 single point with electric field gradients, 2 runs (4 atoms, spin-polarised, 800 eV cutoff): 1.8 min (4,000 k-points) and 2.5 min (10,800 k-points) on 16 vCPUs (AMD EPYC).", "r²SCAN+rVV10 single point (4 atoms, 2,048 k-points, spin-polarised): 48 s on 16 vCPUs (AMD EPYC).", "Together these used 80 vCPU-minutes."]}}